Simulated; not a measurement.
{"formula": "Sr11Re4O24", "space_group": "I4_1/a", "property": "refractive index and optical absorption", "method": {"name": "r²SCAN by independent particles, moved to HSE06's gap, without excitons, local fields, phonons or spin–orbit coupling", "program": "dft", "known_error": "Our tests don't cover a spectrum that fails its checks."}, "notes": ["The remaining notes are on the crystal's structure and ground state.", "The magnetic orders were compared without spin–orbit coupling, which is strong on Re, and can change which is lowest.", "r²SCAN can choose the wrong magnetic order, or give one to a crystal that really has none."], "caution": "Some of these results are doubtful; see the notes after them.", "structure": {"origin_choice": 2, "cell": {"a": 11.651, "c": 16.222}, "sites": [["Sr", "4a", 0, 0.25, 0.125], ["Sr", "8e", 0, 0.25, 0.3638], ["Sr", "16f", 0.0234, 0.0372, 0.7167], ["Sr", "16f", 0.2036, 0.0144, 0.1384], ["Re", "8c", 0, 0, 0], ["Re", "8d", 0, 0, 0.5], ["O", "16f", 0.0123, 0.4713, 0.118], ["O", "16f", 0.079, 0.4233, 0.5844], ["O", "16f", 0.0941, 0.1274, 0.4774], ["O", "16f", 0.1048, 0.4397, 0.4234], ["O", "16f", 0.1109, 0.1144, 0.9948], ["O", "16f", 0.122, 0.3856, 0.9789]], "relaxed_in": "r²SCAN", "starting_structure": "a calculated one from the Materials Project"}, "values": {"refractive_index_at_589_nm": null, "onset_of_direct_absorption_at_1_per_μm_eV": null}, "ground_state": {"method": "r²SCAN", "program": "dft", "energy_above_hull_meV_per_atom": 0, "magnetic_order": "ferromagnetic", "kind_of_order_is_decided_in_this_method": false}, "notes_on_the_results": {"notes": ["The unshifted direct gap is under 0.15 eV. The dipoles grow as one over that gap, and a shift doesn't shrink them, so the absorption near the edge can be far too high. So none of the figures in these notes is given as a value.", "Optical spectrum by independent particles, in the DFT code with r²SCAN, without excitons, local fields, phonons or spin–orbit coupling. Every transition is moved up by 1.01 eV, which makes the least direct gap 1.16 eV, as in HSE06. The band gap in HSE06 is 1.09 eV, and without phonons nothing is absorbed between the two.", "The transition across r²SCAN's least direct gap, at Γ, is forbidden or nearly so: its Kane energy 2|p|²/m is under 0.01 eV. No transition at that point up to 3.0 eV higher has a mean Kane energy of 1 eV.", "Averaged over polarisations, absorption reaches 1 per μm (10⁴ cm⁻¹) at 1.22 eV, which is 0.13 eV above the band gap of 1.09 eV, and 10 per μm at 1.59 eV. At 589 nm (2.10 eV) it is 0.06 per μm.", "The polarisations' onsets lie close together: their spread, from where one reaches 1 per μm to where all do, is 0.02 eV.", "Up to 8 eV, the mean ε₂, smoothed by 0.1 eV, has peaks of 2.9 at 1.7 eV, 7.3 at 5.1 eV and 2.9 at 6.4 eV.", "With the ions held, the mean permittivity is 5.19 in the static limit, for a long-wave index of 2.28 and a birefringence of 0.019. At 589 nm the mean refractive index is 1.83 (1.91 across c and 1.68 along c), with a birefringence of 0.222. That photon's energy lies above the direct gap, so the index there is the real part of a complex one, and can change fast with the wavelength. The mean index rises by 0.3369 from 656 to 486 nm, for an Abbe number of 2.5, which doesn't count, since the crystal absorbs at or near those wavelengths.", "Sunlight (AM1.5G) offers 44.3 mA/cm² above the band gap of 1.09 eV, of which a film 500 nm thick on a mirror, with no reflection at its front, absorbs 26.2 by direct transitions. With only the radiative loss of a perfect absorber with that gap, the film's efficiency would be 19.0%.", "The shift exceeds the gap that it corrects, so the strength of the absorption near the edge is uncertain. In a magnet one shift for all transitions is crude, and those within an ion's own shell, which colour many such crystals, are missing. If p, d or f levels of Re form a band edge, spin–orbit coupling mixes them, which can brighten a weak or forbidden transition, though not one that parity forbids.", "HSE06 can hold up moments and open a false gap in a compound of a 4d or 5d metal that is really a metal, as many ruthenates and molybdates are.", "The remaining notes are on the crystal's structure and ground state.", "The magnetic order is undecided, since the lowest states are too close to rank with confidence.", "The ground state's band edges weren't searched for again with spin–orbit coupling, so its gap with that may be too wide.", "Without a U, the gap in r²SCAN of a compound with moments on an open d shell can be several times too narrow."]}, "run_times": {"this_property": ["HSE06 single point with band energies (78 atoms, 4 k-points, bands at 1 k-point, spin-polarised): 96 s on 32 vCPUs (Intel Xeon).", "r²SCAN single point with independent-particle optics (78 atoms, 108 k-points, 699 bands, k·p interpolation between the k-points, spin-polarised): 13 min on 16 vCPUs (Intel Xeon).", "r²SCAN single point with independent-particle optics (78 atoms, 108 k-points, 1 k-point for the optics, 239 empty bands, spin-polarised): 14 min on 16 vCPUs (Intel Xeon).", "Together these used 7.9 vCPU-hours."]}}